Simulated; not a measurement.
{"formula": "In2Sn2Te5", "space_group": "C2/m", "property": "band gap under pressure", "method": {"name": "r²SCAN+rVV10, from cells of slightly less and more volume with the shape and atoms relaxed, at 0 K", "program": "dft", "known_error": "In our tests of r²SCAN on nine mostly stiff crystals without moments, the gap's dE/d ln V was on average 1.0 eV from the measured one and its dE/dP 7 meV per GPa, though a soft crystal's error per GPa can be many times that."}, "notes": ["The slopes leave out spin–orbit coupling, which can change them."], "caution": "The crystal's structure or ground state is in some doubt; see the notes after the results.", "structure": {"cell": {"a": 15.241, "b": 4.433, "c": 11.533, "beta": 123.96}, "sites": [["In", "4i", 0.217, 0, 0.6023], ["Sn", "4i", 0.4007, 0, 0.0739], ["Te", "2a", 0, 0, 0], ["Te", "4i", 0.1829, 0, 0.812], ["Te", "4i", 0.3965, 0, 0.5833]], "relaxed_in": "r²SCAN+rVV10", "starting_structure": "a calculated one from the Alexandria database"}, "values": {"gap_slope_with_pressure_meV_per_GPa": -320, "gap_slope_with_log_volume_eV": 6.37, "least_direct_gap_slope_with_log_volume_eV": 4.46, "hydrostatic_bulk_modulus_GPa": 19.9}, "ground_state": {"method": "r²SCAN+rVV10", "program": "dft", "energy_above_hull_meV_per_atom": 98, "band_gap_eV": 0.14, "band_gap_with_spin_orbit_eV": 0.11, "magnetic_order": "none"}, "notes_on_the_results": {"notes": ["With 1% less and more volume (steps of 0.01 in ln V), and the shape and atoms relaxed, the pressure changes by +0.20 and −0.20 GPa, which is a bulk modulus of 19.9 GPa. Each 1% of volume changes a by 0.36%, b by 0.24% and c by 0.06%, and the angles too.", "The r²SCAN+rVV10 gap changes by −66 meV when squeezed and by +61 meV when stretched, so dE/d ln V is 6.37 eV and dE/dP is −319.7 meV per GPa.", "The least direct gap changes by −46 meV when squeezed and by +43 meV when stretched, so its dE/d ln V is 4.46 eV and its dE/dP is −224.0 meV per GPa.", "The remaining notes are on the crystal's structure and ground state.", "In r²SCAN+rVV10, a gap as narrow as this crystal's is often half the real one, or less."]}, "run_times": {"this_property": ["r²SCAN+rVV10 relaxation in a fixed cell, 9 runs (9 atoms, 120 k-points): from 13 s (3 steps) to 28 s (5 steps) on 16 vCPUs (AMD EPYC), summing to 2.9 min.", "r²SCAN+rVV10 single point with band energies, 3 runs (9 atoms, 81 k-points, bands at 132 k-points): 12 to 15 s each on 16 vCPUs (AMD EPYC), summing to 41 s.", "Together these used 57 vCPU-minutes."]}}